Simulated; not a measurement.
{"formula": "BaNiPaSe4", "space_group": "P2_1/m", "property": "relaxed structure and formation energy", "method": {"name": "r²SCAN+rVV10", "program": "dft", "known_error": "On compounds of Pa to Cm in our tests, with or without rVV10, it missed over 50 measured formation enthalpies by 0.07 to 0.08 eV per atom and 147 volumes by 2.2% on average. Its competing phases and elements may have used any of our builds. Put on one zero, their energies agreed within 0.13 meV per atom in nine of ten, but about one magnetic run in fifty ended in another state."}, "notes": ["A learned potential took the relaxation's first steps, and DFT finished it. No distortion of lower symmetry was looked for, except any that an order of spins or orbitals brings, so the crystal may be unstable against one.", "The values with spin–orbit coupling rest on a further run, with no atom moved. All the others leave it out. With Pa to Cm we haven't tested the coupling's effect on the formation energy against measurement, and it can differ much between functionals and between programs.", "The hull is built from a list of measured and predicted phases of these elements, in the same method. Most of those were relaxed by a learned potential and then loosely by DFT, which in a few left the potential's cell as it was.", "In our tests the cohesive energies of 22 transition metals missed by 0.4 eV per atom on average, and a compound carries its elements' errors in proportion.", "In our tests the cohesive energies of Th to Cm missed by up to 1 eV per atom.", "The states at the Fermi level are averaged over about 0.1 eV.", "A label such as Se1 counts that element's sites, in the structure's order.", "Our list of phases has no other structure of this formula, so none was compared.", "Few compounds of Pa have been made, so a missing competing phase is likelier than usual.", "Protactinium has no stable isotope, so this crystal is radioactive."], "structure": {"cell": {"a": 6.651, "b": 6.125, "c": 8.842, "beta": 108.06}, "sites": [["Ba", "2e", 0.2426, 0.25, 0.0552], ["Ni", "2e", 0.7586, 0.25, 0.6645], ["Pa", "2e", 0.2629, 0.25, 0.5596], ["Se", "2e", 0.5797, 0.25, 0.8568], ["Se", "2e", 0.5687, 0.25, 0.4021], ["Se", "4f", 0.0195, 0.511, 0.7149]], "relaxed_in": "r²SCAN+rVV10", "before_relaxation": {"source": "a calculated one from the Alexandria database", "space_group": "P2_1/m", "cell": {"a": 6.817, "b": 6.077, "c": 8.952, "beta": 107.2}, "sites": [["Ba", "2e", 0.2495, 0.25, 0.0576], ["Ni", "2e", 0.7543, 0.25, 0.663], ["Pa", "2e", 0.2645, 0.25, 0.5571], ["Se", "2e", 0.5682, 0.25, 0.8502], ["Se", "2e", 0.571, 0.25, 0.4028], ["Se", "4f", 0.0178, 0.5094, 0.7136]]}}, "values": {"formation_energy_eV_per_atom": -1.496, "energy_above_hull_meV_per_atom": 48, "cohesive_energy_eV_per_atom": 5.04, "band_gap_eV": 0.0, "states_at_fermi_level_per_eV_per_atom": 0.25, "unenhanced_sommerfeld_coefficient_mJ_per_K2_per_mol_of_atoms": 0.6, "density_g_per_cm3": 7.2, "volume_Å3_per_atom": 24.46, "magnetic_order": "none", "formation_energy_with_spin_orbit_eV_per_atom": -1.501, "band_gap_with_spin_orbit_eV": 0.0, "states_at_fermi_level_with_spin_orbit_per_eV_per_atom": 0.29, "dimensions_of_bonding": 3, "is_polar": false, "nearest_neighbours_Å": {"Ni–Se": 2.27, "Pa–Se": 2.8, "Ba–Se": 3.16}, "neighbours": {"Ba": "8 Se at 3.16 to 3.39 Å [1 more Se at 4.21 Å]", "Ni": "4 Se (1 at 2.27, 2 at 2.30 and 1 at 2.36 Å) and 1 Pa at 3.14 Å [NiSe₄, with angles of 88, 110, 112 and 119°]", "Pa": "8 Se at 2.80 to 3.24 Å and 1 Ni at 3.14 Å", "Se1": "1 Ni at 2.36 Å, 1 Pa at 2.81 Å and 3 Ba (1 at 3.25 and 2 at 3.29 Å)", "Se2": "1 Ni at 2.27 Å, 3 Pa (1 at 2.80 and 2 at 3.24 Å) and 1 Ba at 3.16 Å", "Se3": "1 Ni at 2.30 Å, 2 Pa at 2.90 and 2.96 Å and 2 Ba at 3.32 and 3.39 Å"}, "shortest_distances_of_other_pairs_Å": {"Ba–Ni": 3.92}, "lowest_mixture_of_other_formulas": [{"formula": "Ba5Pa3Se12", "space_group": "P-62m", "share_of_atoms": 0.408, "formation_energy_eV_per_atom": -2.054, "structure_is_by_analogy": true}, {"formula": "BaPa2Se5", "space_group": "I4/mcm", "share_of_atoms": 0.327, "formation_energy_eV_per_atom": -1.888, "structure_is_from": "OQMD"}, {"formula": "NiSe", "space_group": "P6_3/mmc", "share_of_atoms": 0.163, "formation_energy_eV_per_atom": -0.36, "structure_is_from": "the Materials Project"}, {"formula": "Ni3Se2", "space_group": "R32", "share_of_atoms": 0.102, "formation_energy_eV_per_atom": -0.295, "structure_is_from": "the Materials Project"}], "energy_above_that_mixture_meV_per_atom": 48}, "notes_on_the_results": {"notes": ["Through its 8 Se, Ba shares faces with 2 Pa, edges with 4 Ba, 3 Ni and 2 Pa, and corners with 2 Ba, 2 Ni and 4 Pa. Through its 4 Se, Ni shares edges with 3 Ba and 4 Pa, and corners with 2 Ba. Through its 8 Se, Pa shares faces with 2 Ba, edges with 2 Ba, 4 Ni and 4 Pa, and corners with 4 Ba and 2 Pa.", "The formation energy is relative to bcc Ba, ferromagnetic fcc Ni, tetragonal Pa and trigonal Se.", "No lower state came from starting with parallel or opposed spins.", "Its electrons could fill whole bands, but these overlap the next by at least 0.94 eV. r²SCAN puts the filled 5f levels of protactinium too high and the empty ones too low, which can close a gap."]}, "run_times": {"relaxation_and_ground_state": ["The learned potential PET-OMat, first guess at the structure, which DFT may not use (14 atoms): 12 s on 4 vCPUs (AMD EPYC).", "r²SCAN+rVV10 single point (14 atoms, 30 k-points, spin-polarised): 35 s on 4 vCPUs (Intel Xeon).", "r²SCAN+rVV10 single point, 12 runs: from 13 s (14 atoms, 160 k-points, light settings) to 2.9 min (28 atoms, 80 k-points, spin-polarised, light settings) on 16 vCPUs (Intel Xeon), summing to 9.8 min.", "r²SCAN+rVV10 relaxation (14 atoms, 120 k-points, 6 steps): 31 s on 16 vCPUs (Intel Xeon).", "r²SCAN+rVV10 single point with band energies (14 atoms, 150 k-points, bands at 216 k-points): 34 s on 16 vCPUs (Intel Xeon).", "r²SCAN+rVV10 single point with density of states (14 atoms, 80 k-points, 640-point k-mesh for the density of states): 24 s on 16 vCPUs (Intel Xeon).", "r²SCAN+rVV10+SOC single point with density of states (14 atoms, 80 k-points, 640-point k-mesh for the density of states): 2.0 min on 16 vCPUs (Intel Xeon).", "Together these used 3.6 vCPU-hours."]}}